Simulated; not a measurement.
{"material": "amorphous Sb₁₆Te₅₇S₂₇", "nominal_atomic_percent": {"S": 27.0, "Sb": 16.0, "Te": 57.0}, "how_its_cells_were_made": "A learned potential (a NEP) cooled 6 melts of about 100 atoms (starting temperature 1200 K) at 0.7 K/ps, under 0.3 GPa, and another, PET-MAD, annealed them. VASP, in r²SCAN+rVV10 without spin, then relaxed each glass's atoms and volume at 0 K. The melts were cooled under a load, which was chosen to bring six trial glasses near their measured densities. So fast a quench leaves more disorder than a real glass has, and the composition may really crystallise or unmix.", "cell": "Number 3 of 6. One cell's values scatter about the glass's.", "atoms_in_the_cell": {"S": 27, "Sb": 16, "Te": 57}, "structure": {"method": "A learned potential's quench, last relaxed in r²SCAN+rVV10 by our DFT code.", "cubic_cell_side_angstrom": 15.001, "positions_angstrom": {"S": [[11.43, 2.16, 1.12], [14.03, 7.0, 4.13], [13.53, 7.04, 0.48], [3.52, 0.39, 8.78], [7.08, 3.39, 11.78], [6.91, 0.32, 7.15], [14.43, 14.26, 4.95], [8.73, 4.27, 14.79], [0.71, 1.88, 7.23], [1.02, 5.28, 6.8], [5.54, 6.58, 11.37], [12.06, 1.33, 14.38], [12.52, 0.89, 7.82], [4.85, 12.8, 6.32], [10.89, 7.63, 2.98], [12.03, 4.89, 13.36], [4.51, 8.23, 2.2], [1.13, 13.22, 8.05], [11.01, 0.42, 4.76], [7.56, 7.06, 1.85], [10.14, 7.6, 14.47], [4.18, 7.13, 5.77], [6.82, 14.43, 1.46], [6.0, 0.09, 11.3], [2.2, 5.58, 3.3], [0.18, 7.5, 9.92], [9.27, 6.15, 11.5]], "Sb": [[1.71, 7.13, 5.26], [10.2, 0.41, 7.1], [4.6, 6.12, 3.58], [6.15, 14.28, 4.84], [5.46, 13.82, 8.48], [13.22, 1.37, 5.51], [9.86, 3.96, 12.58], [7.34, 6.31, 14.52], [14.11, 12.71, 6.81], [7.16, 1.78, 9.93], [11.38, 5.74, 0.59], [7.35, 5.35, 10.22], [2.25, 14.99, 6.7], [1.43, 3.42, 5.3], [9.31, 8.78, 1.46], [13.11, 8.58, 2.33]], "Te": [[2.35, 9.18, 2.55], [8.33, 9.79, 12.84], [1.01, 3.39, 14.48], [8.8, 8.69, 6.24], [12.88, 13.64, 12.18], [10.9, 10.62, 12.1], [3.27, 14.82, 0.35], [14.9, 10.78, 4.84], [12.06, 12.72, 2.72], [14.86, 9.44, 12.97], [7.65, 3.29, 5.21], [10.17, 12.05, 7.96], [14.49, 0.25, 10.73], [1.65, 7.74, 14.27], [1.6, 14.34, 2.57], [9.78, 0.53, 10.43], [12.0, 10.79, 4.73], [6.3, 0.38, 13.76], [13.29, 2.68, 11.43], [9.59, 3.98, 3.34], [3.81, 10.68, 8.53], [8.6, 13.03, 9.97], [11.52, 4.38, 5.32], [6.32, 3.01, 1.79], [7.33, 10.02, 4.33], [2.0, 10.5, 10.63], [13.51, 4.81, 3.36], [3.96, 6.33, 9.53], [14.78, 11.18, 0.11], [1.83, 5.07, 12.3], [9.15, 0.57, 13.79], [12.43, 8.12, 7.09], [12.69, 4.34, 9.23], [3.14, 10.81, 4.66], [13.7, 14.53, 14.94], [1.63, 3.03, 10.41], [7.76, 12.27, 0.97], [11.92, 11.15, 0.47], [4.42, 12.54, 2.91], [6.27, 10.17, 9.79], [4.12, 1.87, 3.02], [7.09, 12.26, 13.22], [11.14, 9.75, 9.45], [3.36, 11.48, 14.5], [9.22, 0.83, 1.57], [1.7, 0.97, 13.3], [14.79, 1.39, 1.94], [3.99, 8.99, 13.51], [6.89, 8.09, 8.1], [4.02, 3.61, 9.05], [13.09, 6.67, 10.66], [4.95, 4.82, 0.19], [14.93, 8.84, 7.73], [8.43, 12.55, 4.37], [4.17, 2.78, 5.68], [2.78, 12.75, 11.99], [9.34, 3.26, 7.41]]}}, "density": {"method": "The volume that VASP's r²SCAN+rVV10 gave after the learned potential's quench.", "known_error": "It was about 4% under the measured density in 32 chalcogenide glasses and films.", "g_per_cm3": 4.96}, "thermal_conductivity": {"method": "Calculated by the harmonic theory of Allen and Feldman, in r²SCAN+rVV10 without spin, by our plane-wave PAW DFT code. That relaxed the cell's atoms again at its volume, to 0.003 eV/Å, and found its force constants by perturbation theory, at 300 eV and Γ. They were interpolated to 4×4×4 wavevectors. The long-ranged forces of the Born charges are left out in this cell, where the filled and empty levels at that k-point, which may be a defect's, lie within 0.5 eV, and the levels there are smeared by 0.05 eV. A mode's diffusivity sums its couplings to the others by the heat flux, and we gave that sum's delta function a Gaussian's standard deviation of 0.31 meV, which is four spacings of the lower half of the modes. The modes have Bose–Einstein statistics, and the structure is frozen at every temperature. Anharmonicity, the long free paths of sound waves, any electrons' heat and a film's interfaces are left out.", "known_error": "It usually reads low, and it failed its check on changes. For about 35 chalcogenide glasses and films at room temperature, it gave a median of about 0.75 of the measured value, and 0.6 to 1.15 for eight in ten. Most bulk selenides read about 0.7, as did Ge₂Sb₂Te₅, the best-measured film, while one laboratory's films and two Te-rich glasses mostly read high. It followed the changes among bulk Ge–Ga–Se glasses, but among like tellurides it did worse than assuming none. Other temperatures are unchecked, and many such glasses soften or crystallise below 600 K.", "cautions": ["Some of these results are doubtful; see the notes after them."], "at_300_k_w_per_m_k": 0.129, "along_x_y_and_z_at_300_k_w_per_m_k": [0.134, 0.124, 0.13], "by_temperature_w_per_m_k": {"100 K": 0.12, "150 K": 0.125, "200 K": 0.127, "250 K": 0.129, "300 K": 0.129, "400 K": 0.13, "500 K": 0.13, "600 K": 0.13}, "notes_on_the_results": {"cautions": ["In this cell, some interpolated modes away from Γ are imaginary, and are left out."]}}, "run_times": ["r²SCAN+rVV10 relaxation, perturbation theory and Allen–Feldman sums in our DFT code (100 atoms): 994 s on 16 vCPUs (AMD EPYC)."]}